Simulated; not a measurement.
{"title": "On bare rutile GeO₂(110), one Ge atom takes 2 hfac", "sort": "removal by an acid", "process": "A model of a step in thermal atomic layer etching. Materials and reagents are varied systematically, so this pair needn't be a known or workable etch.", "surface": "bare rutile GeO₂(110). The reacting atom is one of the top Ge atoms, chosen for its low coordination. It starts with 5 O as neighbours.", "notation": "Each energy is that of its equation's right side less the left, so it's negative where energy is released. What isn't in square brackets is a gas. hfac is hexafluoroacetylacetonate.", "series": [{"series": "On oxides, a metal atom takes 2 hfac", "what_changes": "the surface", "here": "bare rutile GeO₂(110)"}, {"series": "On the (110) face of a rutile dioxide, a metal atom takes 2 hfac", "what_changes": "the compound", "here": "GeO₂"}, {"series": "On bare rutile GeO₂(110), one Ge atom takes 2 of an anionic ligand", "what_changes": "the ligand", "here": "hfac"}, {"series": "On bare rutile GeO₂(110), one Ge atom takes one hfac after another", "what_changes": "their number", "here": 2}], "method": {"slab": "The slab was cut from the bulk crystal, with 4 trilayers, of which the lowest 2 are held. Its back is bare and relaxed. For this record DFT relaxed all but the 96 held atoms of the slab's 192 (Ge₆₄O₁₂₈), in a periodic cell of 13.05 by 12.44 Å at 118° (1.43 nm²) that is 32.5 Å high.", "dft": "Plane-wave PAW DFT in our DFT code, with a cutoff of 570 eV (around which the plane waves fade out), the Γ point alone, Gaussian smearing of 0.02 eV and a dipole correction. Each gas is one molecule in a box, at the same cutoff. Structures were converged on r²SCAN+rVV10's own forces, to 0.03 eV/Å unless a doubt says otherwise, by our optimiser, in which a learned potential only chooses the next point. Each energy is then a single point with a search for lower electronic states, magnetic ones included. The values in HSE06-D3(BJ), rev-vdW-DF2, RPBE and ωB97M-V are such single points on r²SCAN+rVV10's structures, and not those methods' own minima or saddles. RPBE has no dispersion term, so can put a state that dispersion binds, as it does a large adsorbed molecule, far too high.", "search": "Each changed surface was searched with the potential PET-MAD-S 1.6, learned from r²SCAN without spin, with D3(BJ) added, in 432 to 576 relaxations from random starts, short hot dynamics, ligands placed anew, hops of anions and hops of protons. Only forms in which every ligand is whole and bonded to the reacting atom, and no other metal atom has moved by over 1.6 Å, were counted. Those counts include a deeper search, from new starts and with more moves of anions, for the surface with 1 hfac on its Ge atom and 1 H on its O atoms and the surface with 2 hfac on its Ge atom and 2 H on its O atoms. Molecules' shapes and spins were searched with the learned potential OrbMol-v2. DFT relaxed the lowest one or few of each, and its own lowest is given. A lower form may exist."}, "known_errors": ["This sort missed our check against whether acetylacetone etches oxide powders continuously, a little or not at all, which tests only an order. Over 9 cases, the energy of an atom's whole removal from one flat face in r²SCAN+rVV10 put 7 of 20 like pairs (35%) in the measured order, where the mark was 75% and chance gives 50%. So these energies alone don't tell which oxides an acid etches. No other acid was tested. Split afterwards, 4 of 6 pairs of one valence were right, but only 3 of the other 14. The likely reason is that these energies lack the entropy of the gas that is used up, and so favour a metal that takes more ligands.", "A search with twice the effort and another seed led DFT to a form of one of the changed surfaces over 0.1 eV lower in 11 of 46 repeated cases (by up to 1.33 eV). Those repeats were made without any deeper search. On halides, slabs with 1.5 to 2.1 times the atoms changed 12 cases' energies by 0.076 eV on average (2.1% of their mean size), and by at most 0.22. VASP, on the same structures and where it found the same total moments, changed 26 cases' energies by 0.035 eV on average (1.3% of their mean size), and by at most 0.18. A finer k-mesh changed 24 cases' energies by 0.007 eV on average (0.2% of their mean size), and by at most 0.08.", "With two or more ligands on the atom, one search alone can miss a far lower form. ", "Molecules and crystals passed our check of the changes between like cases, against measured or tabulated enthalpies, which include the vibrations that these energies lack. r²SCAN+rVV10's mean errors, with their shares of the enthalpies' mean size, were 0.17 eV (5%) for 19 sublimations of halides, 0.10 eV (9%) for 13 gaseous dimers and adducts, 0.31 eV (33%) for 9 gas reactions that each exchange two to four F for Cl (half of it from InF₃ alone) and 0.33 eV (35%) for 4 reactions that form gaseous acetylacetonates. In the first two groups its values mostly lie above the enthalpies. On r²SCAN+rVV10's structures the four shares were 4, 8, 50 and 52% in HSE06-D3(BJ); 11, 10, 39 and 46% in rev-vdW-DF2; 43, 42, 41 and 53% in RPBE; 4, 5, 35 and 24% in ωB97M-V.", "Energies are electronic ones, extrapolated to no smearing, with no zero-point, thermal or entropy terms and no spin–orbit coupling. They hold for this slab and coverage, and the slab's size wasn't varied for this case.", "These are differences between minima. No barrier was calculated, nor any decomposition of the ligands, and each gas is the one written molecule, though some would condense or form larger ones."], "doubts": ["Binding on this face changes with the number of layers. On the bare slab, split water is bound about 0.1 eV (7%) more weakly than with five or six."], "values": [{"quantity": "energy to take up the last ligand from its acid", "definition": "[the surface with 1 hfac on its Ge atom and 1 H on its O atoms] + Hhfac → [the surface with 2 hfac on its Ge atom and 2 H on its O atoms]", "eV": {"r²SCAN+rVV10": 0.33, "HSE06-D3(BJ)": 0.66, "rev-vdW-DF2": 0.45, "RPBE": 1.55, "ωB97M-V": 0.36}, "agreement": "The 4 methods with dispersion agree on the sign, and span 0.33 eV, or 100% of r²SCAN+rVV10's value. RPBE, without dispersion, has the same sign as r²SCAN+rVV10."}], "notes": ["In the search for the surface with 2 hfac on its Ge atom and 2 H on its O atoms, the learned potential met a form 2.26 eV below its own lowest, in which a ligand was no longer bonded to the reacting atom, and which DFT didn't calculate. That form was passed over, so the state may be metastable.", "With 2 hfac, the Ge atom has moved 2.2 Å from its site, and is already partly removed."], "states": {"about": "All of these are r²SCAN+rVV10's, unless a key names another method. An atom's number is its place in the cell, and a bonded neighbour is any atom within about 1.3 times the sum of the covalent radii. A slab's gap and edges are those of the whole thin slab at its k-points, surface states and underside included, so they aren't the material's own. The dipole is the whole cell's, and is positive where its positive end is on top. Numbers differ from state to state. Positions are those of the reacting atom, its ligands and their bonded neighbours, or of the atoms around a vacancy, with the vacuum along +z.", "each": [{"state": "the starting surface", "formula": "Ge₆₄O₁₂₈", "bonded_neighbours_Å": {"Ge154": "O138 1.79, O175 1.87, O170 1.87, O178 1.87, O183 1.87"}, "bonds_that_tie_it_to_the_surface_Å": {"Ge154": [1.79, 1.87, 1.87, 1.87, 1.87]}, "bader_charges_e": {"Ge154": 2.53}, "gap_eV": {"r²SCAN+rVV10": 2.3, "HSE06-D3(BJ)": 3.5}, "band_edges_from_the_vacuum_eV": {"r²SCAN+rVV10": {"highest_filled": -8.28, "lowest_empty": -5.98}, "HSE06-D3(BJ)": {"highest_filled": -9.14, "lowest_empty": -5.64}}, "dipole_e_Å": 0.0, "positions_Å": "O138 6.08 6.84 14.67; Ge154 6.08 6.84 16.47; O170 6.79 8.54 16.76; O175 4.27 7.17 16.76; O178 7.89 6.50 16.76; O183 5.37 5.14 16.76"}, {"state": "the surface with 1 hfac on its Ge atom and 1 H on its O atoms", "formula": "Ge₆₄C₅H₂O₁₃₀F₆", "other_starts_relaxed_by_dft_lie_higher_by_eV": [0.09, 0.16], "bonded_neighbours_Å": {"Ge154": "O175 1.87, O183 1.88, O178 1.88, O170 1.89, O138 1.91, O194 1.94", "H193": "O191 0.97"}, "bonds_that_tie_it_to_the_surface_Å": {"Ge154": [1.87, 1.88, 1.88, 1.89, 1.91]}, "ligands'_bonds_to_metal_atoms_Å": ["hfac: O194–Ge154 1.94, O206–Ge159 1.95"], "rise_from_its_starting_place_Å": 0.17, "bader_charges_e": {"Ge154": 2.61, "O194": -1.24, "O206": -1.26, "sum over the ligands": -0.71}, "gap_eV": {"r²SCAN+rVV10": 2.31, "HSE06-D3(BJ)": 3.24}, "dipole_e_Å": 0.4}, {"state": "the surface with 2 hfac on its Ge atom and 2 H on its O atoms", "formula": "Ge₆₄C₁₀H₄O₁₃₂F₁₂", "other_starts_relaxed_by_dft_lie_higher_by_eV": [0.07, 0.16], "bonded_neighbours_Å": {"Ge154": "O193 1.81, O186 1.86, O178 1.91, O183 1.91, O220 1.95, O208 1.96", "H207": "O187 0.97", "H222": "O175 1.00"}, "bonds_that_tie_it_to_the_surface_Å": {"Ge154": [1.86, 1.91, 1.91]}, "ligands'_bonds_to_metal_atoms_Å": ["hfac: O193–Ge154 1.81, O205–Ge159 1.97", "hfac: O208–Ge154 1.96, O220–Ge154 1.95"], "rise_from_its_starting_place_Å": 1.78, "bader_charges_e": {"Ge154": 2.6, "O193": -1.24, "O205": -1.24, "O208": -1.2, "O220": -1.2, "sum over the ligands": -1.35}, "gap_eV": {"r²SCAN+rVV10": 2.32, "HSE06-D3(BJ)": 3.51}, "band_edges_from_the_vacuum_eV": {"r²SCAN+rVV10": {"highest_filled": -7.13, "lowest_empty": -4.81}, "HSE06-D3(BJ)": {"highest_filled": -7.97, "lowest_empty": -4.45}}, "dipole_e_Å": 0.91, "positions_Å": "Ge154 6.68 5.79 18.25; Ge159 3.62 5.49 16.64; O175 4.21 7.24 16.55; O178 7.92 6.47 16.96; O183 5.44 5.10 16.96; O186 7.56 4.19 17.91; O187 7.09 11.12 17.98; O193 5.75 7.26 18.75; C194 5.10 7.66 19.78; C195 5.87 8.64 20.68; F196 6.36 7.96 21.74; F197 5.10 9.62 21.14; F198 6.92 9.18 20.04; C199 3.86 7.28 20.19; C200 3.10 6.26 19.59; C201 1.82 5.82 20.33; F202 1.12 4.94 19.62; F203 1.05 6.86 20.62; F204 2.17 5.23 21.49; O205 3.41 5.56 18.60; H206 3.43 7.77 21.06; H207 7.39 10.55 18.70; O208 8.03 6.35 19.55; C209 8.48 5.57 20.44; C210 9.84 5.98 21.04; F211 10.70 4.96 20.96; F212 9.67 6.27 22.35; F213 10.35 7.04 20.44; C214 7.82 4.47 20.97; C215 6.51 4.21 20.60; C216 5.75 3.08 21.31; F217 4.44 3.19 21.14; F218 6.01 3.08 22.62; F219 6.15 1.90 20.81; O220 5.83 4.83 19.72; H221 8.29 3.87 21.74; H222 5.02 7.27 15.96"}, {"state": "Hhfac", "formula": "C₅H₂O₂F₆", "bonded_neighbours_Å": {"H1": "O14 1.01"}, "bader_charges_e": {"H1": 0.65, "O14": -1.16}}]}, "run_times": ["r²SCAN+rVV10 relaxation in our DFT code, with the learned potential PET-MAD choosing the steps, 7 runs (192 to 222 atoms): 78 to 351 s each on 16 vCPUs (AMD EPYC, Intel Xeon).", "r²SCAN+rVV10 single point in our DFT code, with a search for lower electronic states, 7 runs (192 to 222 atoms): 128 to 460 s each on 16 vCPUs (AMD EPYC, Intel Xeon).", "search for low forms with the learned potential PET-MAD and D3(BJ), 7 runs (192 to 222 atoms): 2,578 to 8,402 s each on 16 vCPUs (AMD EPYC, Intel Xeon).", "rev-vdW-DF2 single point in our DFT code, with a search for lower electronic states, 3 runs (192 to 222 atoms): 152 to 468 s each on 16 vCPUs (AMD EPYC 9755, Intel Xeon).", "RPBE single point in our DFT code, with a search for lower electronic states, 3 runs (192 to 222 atoms): 90 to 135 s each on 16 vCPUs (AMD EPYC, AMD EPYC 9755).", "HSE06-D3(BJ) single point in our DFT code, with a search for lower electronic states, 3 runs (192 to 222 atoms): 20 to 30 s each on one H100.", "ωB97M-V single point in our DFT code, with a search for lower electronic states, 3 runs (192 to 222 atoms): 46 to 71 s each on one H100.", "search for a molecule's low forms with the learned potential OrbMol-v2 (15 atoms): 82 s on 8 vCPUs (AMD EPYC).", "r²SCAN+rVV10 relaxation of a molecule in our DFT code, with the learned potential OrbMol-v2 choosing the steps (15 atoms): 27 s on 16 vCPUs (AMD EPYC).", "r²SCAN+rVV10 single point of a molecule in our DFT code, with a search for lower electronic states (15 atoms): 29 s on 16 vCPUs (AMD EPYC).", "rev-vdW-DF2 single point of a molecule in our DFT code, with a search for lower electronic states (15 atoms): 20 s on 16 vCPUs (AMD EPYC).", "RPBE single point of a molecule in our DFT code, with a search for lower electronic states (15 atoms): 13 s on 16 vCPUs (AMD EPYC).", "HSE06-D3(BJ) single point of a molecule in our DFT code, with a search for lower electronic states (15 atoms): 19 s on one H200.", "ωB97M-V single point of a molecule in our DFT code, with a search for lower electronic states (15 atoms): 22 s on one H200."]}